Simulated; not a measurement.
{"formula": "CsGaH", "space_group": "C2/m", "property": "band gap", "method": {"name": "HSE06, without phonons or spin–orbit coupling", "program": "dft", "known_error": "In our tests HSE06 closed several narrow gaps, of up to 0.3 eV, and an optical one of 0.75 eV. A zero can also be false where the real crystal has a lower symmetry."}, "caution": "The crystal's structure or ground state is in some doubt; see the notes after the results.", "structure": {"cell": {"a": 12.893, "b": 4.437, "c": 6.594, "beta": 120.6}, "sites": [["Cs", "4i", 0.0856, 0, 0.3487], ["Ga", "4i", 0.2917, 0, 0.0478], ["H", "4i", 0.4096, 0, 0.3153]], "relaxed_in": "r²SCAN+rVV10", "starting_structure": "a calculated one from the Alexandria database"}, "values": {"band_gap_eV": 0.0}, "ground_state": {"method": "r²SCAN+rVV10", "program": "dft", "energy_above_hull_meV_per_atom": 56, "band_gap_eV": 0.0, "magnetic_order": "none"}, "notes_on_the_results": {"notes": ["The valence and conduction bands overlap, by at least 0.20 eV.", "The remaining notes are on the crystal's structure and ground state.", "The ground state's bands, in r²SCAN+rVV10, touch or overlap only slightly, and that functional can close a real gap."]}, "run_times": {"this_property": ["HSE06 single point with band energies (6 atoms, 108 k-points, bands at 7 k-points): 50 s on 16 vCPUs (Intel Xeon)."]}}